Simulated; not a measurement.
{"material": "amorphous Hf₆₄Ba₃₆ oxide", "family": "amorphous high-κ oxides", "design": {"base": "Hf", "second": "Ba", "second_percent": 36, "third": null, "third_percent": 0, "fourth": null, "fourth_percent": 0, "nitrogen": 0}, "nominal_atomic_percent": {"Ba": 13.64, "Hf": 24.24, "O": 62.12}, "method": "One cell of this glass, which learned potentials quenched from the melt and DFT then relaxed. One cell's values scatter about the glass's. Springs kept the hot anions from pairing. So fast a quench leaves more disorder than a real glass has, and the composition may really crystallise or unmix. VASP then calculated the cells in r²SCAN+rVV10 at one k-point, without spin. A cell counts as relaxed if no force is over 0.15 eV/Å. A learned potential proposes how the ions follow a strain or a field, and directions in which it slides are pinned. That can leave one cell's modulus a fifth too high. The moduli are Voigt's averages, an upper bound. Neighbours are counted within 1.32 times the cation's usual distance to its three nearest anions, and their means are over the cations. The mean bond length averages each kind of bond's median. The formation energy is from the elements' crystals and molecules, whose runs had their own cutoff and k-meshes, with no correction. The electrons' responses are plain r²SCAN's. The spectrum is of independent electrons on a finer mesh, with the empty bands raised by HSE06's shift. Tauc's line is fitted where α is 30,000 to 200,000 per cm, and no gap is given where it ends well below the cells' lowest transitions. The index is at 633 nm, from ε∞ in a finite field, with that spectrum's dispersion.", "check_against_measurements": {"summary": "Against measurements on dense films and bulk glasses of oxides and oxynitrides, this method's mean error, and its root-mean-square error in a change, were: density 1% low and 5% (45 cases); Young's modulus 18% low and 21% (29 cases); index 1% high and 3% (34 cases); dielectric constant κ 3% low and 37% (76 cases); Tauc gap 13% low and 23% (31 cases, and 1 with no value). Over amorphous materials of all sorts, they were 1% high and 2% for 50 bond lengths, and 1% high and 13% for 53 coordination numbers. No formation energy or thermal conductivity was compared.", "properties": {"density": {"bar": "met", "least_change_taken_as_resolved": "12%"}, "Young's modulus": {"bar": "missed, with an error in a change of 21% (23% among films), against a bar of 11% and 64% for predicting no change", "least_change_taken_as_resolved": "26%"}, "refractive index": {"bar": "missed, with an error in a change of 4.1% among films, against a bar of 3.5% and 19% for predicting no change", "least_change_taken_as_resolved": "7%"}, "dielectric constant κ": {"bar": "missed, with an error in a change of 37% (45% among films), against a bar of 15% and 90% for predicting no change", "least_change_taken_as_resolved": "57%"}, "Tauc gap": {"bar": "missed, with an error in a change of 23%, against a bar of 9% and 39% for predicting no change", "least_change_taken_as_resolved": "26%"}, "mean bond length": {"bar": "missed, with an error in a change of 2.7% among films, against a bar of 2% and 22% for predicting no change", "least_change_taken_as_resolved": "4%"}, "mean coordination number": {"bar": "missed, with an error in a change of 13% (15% among films), against a bar of 10% and 69% for predicting no change", "least_change_taken_as_resolved": "17%"}}}, "atoms_in_the_cell": {"Ba": 13, "Hf": 24, "O": 61}, "density_g_per_cm3": 7.714, "youngs_modulus_gpa": 95.542, "mean_coordination": 6.486, "mean_bond_length_angstrom": 2.366, "formation_energy_ev_per_atom": -3.606, "static_dielectric_constant": 17.676, "refractive_index": 1.963, "tauc_gap_ev": 5.375, "bulk_modulus_gpa": 77.21, "shear_modulus_gpa": 36.924, "electronic_dielectric_constant": 3.748, "hse06_gap_between_levels_at_gamma_ev": 4.944, "failures": [], "structure_from_the_learned_potential": {"cubic_cell_side_angstrom": 11.518, "positions_angstrom": {"Ba": [[7.196, 3.453, 8.111], [11.456, 8.579, 3.651], [0.76, 3.217, 3.485], [5.539, 7.894, 2.151], [0.111, 3.27, 7.348], [1.572, 0.307, 9.418], [8.218, 10.378, 1.574], [10.886, 3.783, 11.262], [1.817, 6.081, 9.276], [11.334, 8.687, 11.061], [5.271, 11.355, 7.705], [9.205, 0.083, 6.034], [5.137, 6.76, 6.988]], "Hf": [[8.105, 8.379, 5.362], [5.342, 9.853, 4.77], [6.961, 2.836, 0.293], [4.973, 11.368, 11.402], [2.094, 5.679, 5.134], [4.887, 4.435, 3.294], [7.91, 6.584, 11.118], [2.461, 11.05, 4.9], [0.076, 0.287, 1.466], [9.36, 0.741, 9.806], [5.519, 1.107, 3.161], [3.524, 2.212, 5.868], [8.93, 2.522, 3.357], [4.637, 8.61, 10.081], [3.823, 3.185, 9.384], [4.906, 5.412, 11.162], [7.812, 9.542, 9.21], [9.593, 5.124, 5.144], [8.351, 5.562, 2.269], [3.217, 2.483, 1.081], [2.695, 10.079, 1.78], [2.167, 8.913, 7.246], [2.299, 6.357, 1.355], [9.168, 6.53, 8.269]], "O": [[9.416, 5.646, 0.491], [3.514, 9.649, 3.636], [11.484, 5.275, 5.527], [8.439, 3.282, 1.578], [5.956, 7.203, 10.916], [4.043, 10.558, 9.73], [9.23, 10.37, 10.469], [9.841, 4.489, 3.22], [1.542, 6.11, 3.282], [5.373, 2.83, 1.834], [2.018, 7.069, 6.504], [10.528, 1.149, 8.299], [7.847, 5.524, 9.35], [7.918, 7.463, 1.523], [4.983, 2.764, 4.497], [10.66, 10.066, 1.604], [8.347, 5.621, 6.661], [9.3, 3.065, 5.35], [4.067, 5.646, 4.709], [5.74, 3.535, 10.366], [4.294, 9.566, 0.592], [3.028, 3.689, 2.653], [2.166, 1.489, 4.55], [4.296, 5.162, 9.097], [6.468, 10.043, 10.702], [1.292, 2.089, 1.21], [4.596, 0.341, 4.894], [1.885, 3.151, 9.08], [10.77, 5.507, 8.618], [6.981, 10.175, 5.893], [8.753, 8.371, 7.295], [10.692, 1.031, 11.305], [2.325, 3.845, 5.974], [8.297, 2.402, 10.26], [3.441, 7.002, 11.146], [3.957, 0.514, 1.711], [4.348, 5.733, 1.697], [6.802, 5.057, 0.611], [1.835, 8.281, 1.606], [8.932, 7.855, 9.894], [8.966, 6.796, 4.154], [1.517, 10.856, 0.333], [2.757, 0.576, 6.855], [6.843, 4.952, 3.423], [3.285, 4.086, 11.355], [7.936, 11.4, 8.408], [1.338, 10.981, 3.062], [1.107, 9.863, 5.745], [3.909, 1.527, 10.717], [4.68, 2.524, 7.642], [7.441, 1.298, 3.662], [6.197, 7.992, 4.724], [6.59, 0.871, 0.615], [9.252, 9.607, 4.461], [6.094, 8.657, 8.569], [3.508, 8.004, 8.552], [6.02, 10.599, 3.024], [3.862, 9.624, 6.24], [1.013, 9.268, 8.77], [0.864, 5.843, 0.209], [10.393, 1.337, 2.9]]}}, "structure_relaxed_by_dft": {"cubic_cell_side_angstrom": 11.489, "positions_angstrom": {"Ba": [[7.2, 3.362, 8.089], [11.454, 8.504, 3.655], [0.766, 3.249, 3.476], [5.555, 7.85, 2.126], [0.138, 3.192, 7.23], [1.552, 0.288, 9.428], [8.185, 10.302, 1.586], [10.946, 3.702, 11.212], [1.778, 6.056, 9.206], [11.313, 8.652, 11.094], [5.265, 11.327, 7.691], [9.311, 11.36, 6.138], [5.153, 6.685, 7.019]], "Hf": [[8.058, 8.269, 5.411], [5.321, 9.8, 4.773], [6.942, 2.826, 0.313], [4.952, 11.319, 11.375], [2.137, 5.684, 5.097], [4.89, 4.424, 3.271], [7.89, 6.5, 11.019], [2.442, 11.022, 4.925], [0.059, 0.286, 1.553], [9.316, 0.749, 9.846], [5.515, 1.088, 3.158], [3.535, 2.207, 5.852], [8.888, 2.526, 3.445], [4.629, 8.571, 10.058], [3.784, 3.163, 9.358], [4.886, 5.374, 11.113], [7.818, 9.538, 9.175], [9.598, 5.204, 5.095], [8.384, 5.553, 2.233], [3.212, 2.458, 1.081], [2.689, 10.056, 1.8], [2.162, 8.888, 7.249], [2.302, 6.338, 1.307], [9.149, 6.67, 8.189]], "O": [[9.379, 5.519, 0.413], [3.49, 9.6, 3.65], [0.015, 5.276, 5.423], [8.385, 3.218, 1.647], [5.943, 7.143, 10.855], [4.01, 10.516, 9.703], [9.211, 10.333, 10.462], [9.841, 4.448, 3.228], [1.584, 6.088, 3.236], [5.345, 2.81, 1.82], [2.015, 7.061, 6.473], [10.548, 1.145, 8.388], [7.765, 5.593, 9.115], [7.924, 7.431, 1.396], [4.981, 2.76, 4.476], [10.628, 10.027, 1.671], [8.317, 6.21, 6.386], [9.161, 3.211, 5.444], [4.112, 5.654, 4.688], [5.698, 3.482, 10.32], [4.27, 9.523, 0.597], [3.032, 3.662, 2.654], [2.101, 1.501, 4.61], [4.252, 5.132, 9.06], [6.426, 10.006, 10.678], [1.276, 2.076, 1.217], [4.565, 0.341, 4.888], [1.829, 3.161, 9.071], [10.673, 5.491, 8.355], [6.953, 10.088, 5.912], [8.798, 8.626, 7.37], [10.561, 1.025, 11.415], [2.368, 3.866, 5.958], [8.283, 2.447, 10.258], [3.431, 6.983, 11.093], [3.934, 0.497, 1.714], [4.345, 5.704, 1.672], [6.782, 4.997, 0.546], [1.838, 8.257, 1.585], [8.935, 7.83, 9.886], [9.009, 6.782, 3.938], [1.482, 10.839, 0.375], [2.748, 0.585, 6.879], [6.844, 4.949, 3.359], [3.253, 4.068, 11.328], [7.893, 11.446, 8.441], [1.341, 10.963, 3.092], [1.067, 9.854, 5.776], [3.874, 1.511, 10.685], [4.674, 2.515, 7.624], [7.411, 1.276, 3.716], [6.182, 7.952, 4.672], [6.569, 0.855, 0.636], [9.24, 9.466, 4.494], [6.102, 8.621, 8.546], [3.505, 7.966, 8.521], [5.982, 10.554, 3.019], [3.832, 9.621, 6.237], [0.991, 9.208, 8.78], [0.833, 5.861, 0.172], [10.386, 1.35, 3.029]]}}, "run_times": ["melt and quench on the learned potential PET-MAD-S 1.6 (with VASP's single points, to correct its pressure), 6 runs (98 to 100 atoms): 4,716 to 22,320 s each on 4 vCPUs (AMD EPYC, Intel Xeon).", "r²SCAN+rVV10 relaxation in VASP, 6 runs (98 to 100 atoms): 403 to 3,380 s each on 16 vCPUs (AMD EPYC, Intel Xeon).", "r²SCAN response to a field in VASP, 4 runs (98 to 100 atoms): 1,047 to 2,475 s each on 16 vCPUs (AMD EPYC, Intel Xeon).", "r²SCAN+rVV10 force constants in VASP, 4 runs (98 to 100 atoms): 639 to 1,291 s each on 16 vCPUs (AMD EPYC).", "r²SCAN+rVV10 elastic constants in VASP, 6 runs (98 to 100 atoms): 1,415 to 2,770 s each on 16 vCPUs (AMD EPYC).", "HSE06 levels in VASP, 4 runs (98 to 100 atoms): 310 to 458 s each on 16 vCPUs (AMD EPYC).", "r²SCAN optical spectrum in VASP, 4 runs (98 to 100 atoms): 1,003 to 2,356 s each on 16 vCPUs (AMD EPYC, Intel Xeon)."]}